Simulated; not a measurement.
{"formula": "As2Te3", "space_group": "C2/m", "property": "a dopant's or impurity's charge states, levels and formation energy", "of": {"defect": "interstitial B"}, "series": ["Guests between the atoms in As2Te3 (C2/m)", "B between the atoms in different crystals"], "results": {"r²SCAN+rVV10": {"method": {"name": "r²SCAN+rVV10 supercell at one k-point, searched from several starting structures in PBEsol, corrected for its size, and set against HSE06's band edges", "program": "VASP 6.6.1 for the supercells and the alignment of the band edges, and our DFT code for the host's permittivities, gap in HSE06 and competing phases, with our own scripts for the search, the relaxations and the size correction", "known_error": "As it's run here, against 10 measured levels of interstitials (all in Si or Ge), this method was 0.08 eV off on average, or 7% of the gap (18% at worst), where guessing mid-gap is 27% off. Any that it didn't find in the gap (2) count as at its edge. That passed our mark. For impurities of all sorts it missed our pass mark in Ge, since it lacked over a fifth of the levels and it often mistook the change from one guest to another: 29 levels were 24% of the gap off on average, and mostly too high. The tests of the method as it's run here weren't blind: the calculation, and our rules for which values count, were refined after results on those cases had been seen, though nothing was fitted to them. Formation energies were checked only for 8 interstitial 3d metals in Si, and were 0.43 eV (16%) from measured ones on average, and mostly too low.", "formation_energies": "They are VASP's, and aren't shifted to our DFT code's, since no repeat in that code gave one. Only one of the host's elements is set by our DFT code's formation energy of the host. VASP's PAW files here are lighter, and on 247 binary compounds such files' formation energies differed from our DFT code's by 2% on average, but by up to 0.6 eV an ion in oxides."}, "values": {"stable_charges": null, "transition_levels": null, "formation_energy_with_fermi_level_at_valence_band_top_eV": null, "formation_energy_with_fermi_level_in_mid_gap_eV": null}}, "HSE06": {"method": {"name": "HSE06 supercell at one k-point, with the atoms relaxed from where r²SCAN+rVV10 left them after a search in PBEsol, and corrected for its size", "program": "Our DFT code, after the semilocal runs in VASP 6.6.1, with our own scripts for the search, the relaxations and the size correction", "known_error": "As it's run here, against 9 measured levels of interstitials (all in Si or Ge), this method was 0.13 eV off on average, or 12% of the gap (28% at worst), where guessing mid-gap is 26% off. Any that it didn't find in the gap (2) count as at its edge. That missed our pass mark, since it lacked over a fifth of the levels. It gave no value for 1 more. For impurities of all sorts it missed our pass mark in Ge, since it lacked over a fifth of the levels and it often mistook the change from one guest to another: 30 levels were 24% of the gap off on average, and mostly too high. The tests of the method as it's run here weren't blind: the calculation, and our rules for which values count, were refined after results on those cases had been seen, though nothing was fitted to them."}, "values": {"stable_charges": null, "transition_levels": null}}, "DD-RSH-CAM": {"method": {"name": "DD-RSH-CAM supercell at one k-point, with the atoms relaxed from where r²SCAN+rVV10 left them after a search in PBEsol, and corrected for its size", "program": "Our DFT code, after the semilocal runs in VASP 6.6.1, with our own scripts for the search, the relaxations and the size correction", "known_error": "As it's run here, against 9 measured levels of interstitials (all in Si or Ge), this method was 0.23 eV off on average, or 20% of the gap (54% at worst), and mostly too high, where guessing mid-gap is 26% off. Any that it didn't find in the gap (2) count as at its edge. That missed our pass mark, since it lacked over a fifth of the levels. It gave no value for 1 more. For impurities of all sorts it missed our pass mark in Ge, since it lacked over a fifth of the levels and it often mistook the change from one guest to another: 30 levels were 23% of the gap off on average, and mostly too high. The tests of the method as it's run here weren't blind: the calculation, and our rules for which values count, were refined after results on those cases had been seen, though nothing was fitted to them."}, "values": {"stable_charges": null, "transition_levels": null}}}, "explaining_quantities": {"about": "These are for the first supercell, and the charges that came out stable, except those whose energy is only an estimate. Each functional relaxes from the last one's structure, and stops once it's predicted to gain under 8 meV more (16 in r²SCAN, after its first step), so distances may be a few hundredths of an Å off its own minimum, or still the last one's. One k-point can split bonds that should be equal, by as much as 6% for a soft centre in a narrow gap, and so a splitting of that size doesn't show a real distortion. A guest's move off its site may be false too. Orbitals are Kohn–Sham ones at the supercell's one k-point, which misses the band edges, and count from that functional's own valence-band top with no correction for the cell's charge, so they aren't transition levels. The nearest atoms needn't all be bonded.", "host_band_edges_on_r²SCAN+rVV10's_structure_with_the_mean_potentials_aligned": {"r²SCAN+rVV10": {"valence_band_top_eV": 0.0, "conduction_band_bottom_eV": 0.52}, "HSE06": {"valence_band_top_eV": -0.15, "conduction_band_bottom_eV": 0.61}}, "r²SCAN+rVV10": {"moments_and_shares": "within VASP's atomic spheres", "by_charge": {"+3": {"is_settled": false, "nearest_atoms_Å": {"Te": [2.27, 2.28, 2.28]}, "largest_move_of_a_host_atom_Å": 0.98, "the_cell's_moment_μB": 0, "highest_filled_orbital": {"eV": -0.18, "percent_on_the_guest": 0}, "lowest_empty_orbital": {"eV": 0.49, "percent_on_the_guest": 2}}, "+2": {"is_settled": false, "nearest_atoms_Å": {"Te": [2.26, 2.29, 2.29]}, "largest_move_of_a_host_atom_Å": 1.21, "the_cell's_moment_μB": 1, "moment_on_the_guest_μB": 0.01, "highest_filled_orbital": {"eV": -0.04, "percent_on_the_guest": 2}, "lowest_empty_orbital": {"eV": 0.28, "percent_on_the_guest": 2}}, "+1": {"is_settled": false, "nearest_atoms_Å": {"Te": [2.24, 2.33, 2.33]}, "largest_move_of_a_host_atom_Å": 1.59, "the_cell's_moment_μB": 0, "highest_filled_orbital": {"eV": -0.15, "percent_on_the_guest": 1}, "lowest_empty_orbital": {"eV": 0.6, "percent_on_the_guest": 1}}, "-2": {"is_settled": false, "nearest_atoms_Å": {"As": [2.1, 2.13], "Te": [2.18]}, "largest_move_of_a_host_atom_Å": 1.28, "the_cell's_moment_μB": 1, "moment_on_the_guest_μB": 0.0, "highest_filled_orbital": {"eV": 0.12, "percent_on_the_guest": 3}, "lowest_empty_orbital": {"eV": 0.33, "percent_on_the_guest": 1}}}}, "HSE06": {"moments_and_shares": "Hirshfeld's and Voronoi's, in our DFT code", "by_charge": {"+3": {"is_settled": false, "nearest_atoms_Å": {"Te": [2.25, 2.27, 2.27]}, "largest_move_of_a_host_atom_Å": 0.98, "the_cell's_moment_μB": 0, "highest_filled_orbital": {"eV": -0.22, "percent_on_the_guest": 1}, "lowest_empty_orbital": {"eV": 0.81, "percent_on_the_guest": 2}}, "+1": {"is_settled": false, "nearest_atoms_Å": {"Te": [2.23, 2.32, 2.32]}, "largest_move_of_a_host_atom_Å": 1.59, "the_cell's_moment_μB": 0, "highest_filled_orbital": {"eV": -0.19, "percent_on_the_guest": 2}, "lowest_empty_orbital": {"eV": 0.89, "percent_on_the_guest": 1}}, "-2": {"is_settled": false, "nearest_atoms_Å": {"As": [2.1, 2.13], "Te": [2.17]}, "largest_move_of_a_host_atom_Å": 1.3, "the_cell's_moment_μB": 1, "moment_on_the_guest_μB": 0.01, "highest_filled_orbital": {"eV": 0.1, "percent_on_the_guest": 3}, "lowest_empty_orbital": {"eV": 0.52, "percent_on_the_guest": 2}}}}, "DD-RSH-CAM": {"moments_and_shares": "Hirshfeld's and Voronoi's, in our DFT code", "by_charge": {"+3": {"is_settled": false, "nearest_atoms_Å": {"Te": [2.26, 2.28, 2.28]}, "largest_move_of_a_host_atom_Å": 0.97, "the_cell's_moment_μB": 0, "highest_filled_orbital": {"eV": -0.21, "percent_on_the_guest": 1}, "lowest_empty_orbital": {"eV": 0.63, "percent_on_the_guest": 2}}, "+1": {"is_settled": false, "nearest_atoms_Å": {"Te": [2.23, 2.32, 2.32]}, "largest_move_of_a_host_atom_Å": 1.6, "the_cell's_moment_μB": 0, "highest_filled_orbital": {"eV": -0.22, "percent_on_the_guest": 1}, "lowest_empty_orbital": {"eV": 0.81, "percent_on_the_guest": 1}}}}}, "structure": {"host": {"relaxed_in": "r²SCAN+rVV10", "relaxed_by": "our DFT code", "cell": {"a": 14.613, "b": 4.022, "c": 9.989, "beta": 94.73}, "sites": [["As", "4i", 0.1175, 0, 0.4386], ["As", "4i", 0.2951, 0, 0.8586], ["Te", "4i", 0.1283, 0, 0.9679], ["Te", "4i", 0.2785, 0, 0.3361], ["Te", "4i", 0.4653, 0, 0.7121]], "starting_structure": "a measured one from the Crystallography Open Database"}, "defect_in_r²SCAN+rVV10": {"supercell_vectors_Å": [[-0.856, 0.0, 9.952], [7.307, -10.054, 0.024], [7.307, 10.054, 0.024]], "the_16_nearest_atoms_from_the_guest_by_charge_Å": {"+3, not settled": [["As", -1.77, 0.0, -1.02], ["Te", 1.6, 0.0, -1.61], ["Te", 0.13, 1.91, 1.24], ["Te", 0.12, -1.91, 1.24], ["Te", -3.5, 0.0, 0.95], ["As", -2.29, 2.12, 2.32], ["Te", -2.02, -2.17, -2.51], ["Te", -2.03, 2.17, -2.51], ["As", -2.28, -2.12, 2.33], ["As", 0.65, 2.05, -3.42], ["As", 0.66, -2.05, -3.42], ["As", 1.54, 0.0, 3.78], ["Te", 3.71, 2.0, 0.6], ["Te", 3.71, -2.0, 0.6], ["As", -0.83, 4.23, -0.6], ["As", -0.83, -4.23, -0.6]], "+2, not settled": [["As", -1.83, 0.0, -0.96], ["Te", 1.68, 0.0, -1.52], ["Te", 0.18, 1.88, 1.29], ["Te", 0.18, -1.89, 1.29], ["Te", -1.77, -2.14, -2.52], ["Te", -1.77, 2.14, -2.52], ["Te", -3.57, 0.0, 1.35], ["As", -2.21, -2.13, 2.39], ["As", -2.22, 2.12, 2.4], ["As", 0.86, 2.05, -3.37], ["As", 0.86, -2.05, -3.37], ["As", 1.79, 0.0, 3.84], ["As", -0.68, 4.16, -0.55], ["As", -0.68, -4.16, -0.56], ["Te", 3.86, 2.0, 0.65], ["Te", 3.86, -2.0, 0.65]], "+1, not settled": [["As", -0.34, 0.0, 2.02], ["Te", 2.19, 0.0, -0.48], ["Te", -1.16, -1.81, -0.9], ["Te", -1.16, 1.81, -0.9], ["As", 1.35, -2.06, -2.35], ["As", 1.35, 2.06, -2.35], ["Te", 1.09, -2.07, 2.79], ["Te", 1.09, 2.07, 2.79], ["As", -0.26, 3.95, 0.49], ["As", -0.27, -3.96, 0.49], ["As", -3.5, 0.0, 2.08], ["Te", 0.4, 0.0, -4.08], ["As", 3.6, -1.94, 1.83], ["As", 3.6, 1.94, 1.83], ["Te", 2.17, -4.06, -0.44], ["Te", 2.18, 4.06, -0.44]], "-2, not settled": [["As", 1.67, -0.06, -1.27], ["As", 0.22, -1.73, 1.17], ["As", 0.34, 1.68, 1.27], ["Te", -2.03, 0.2, -0.75], ["Te", 2.79, -2.08, 0.37], ["Te", 2.88, 2.06, 0.34], ["Te", 0.95, 0.0, 3.57], ["Te", -0.79, 3.81, -0.3], ["Te", 0.96, 1.96, -3.26], ["Te", 0.97, -1.97, -3.26], ["Te", -0.81, -3.84, -0.34], ["Te", -2.53, -1.95, 2.57], ["Te", -2.47, 1.99, 2.62], ["As", -1.62, -0.01, 4.14], ["As", 1.7, 3.93, -1.39], ["Te", -2.94, -2.05, -2.82]]}}}, "notes": {"on all the methods": ["Charges from +3 to −3 were calculated, in a supercell of 50 atoms whose images lie 10.0 Å apart. There, at one mean-value k-point, away from Γ, VASP relaxed 82 defect structures with PBEsol, and then, with r²SCAN+rVV10, the best at each charge that the defect held. A relaxation stops, often at its first step in the second functional, once it is predicted to gain under 4 meV more in the first or 8 meV in the second (16 after its first step), and that gain is counted. One that runs out of steps may have up to 50 meV left. The size correction (after Kumagai and Oba) uses a static permittivity of 21 to 140 by axis.", "Only its likeliest places were calculated, so a lower one may have been missed.", "A guest that takes a host atom's site, and leaves that atom between the others, can count as this defect too, but the search often misses such forms. The values aren't compared with those of the two as separate defects, which may cost less.", "Only the nearest neighbours are listed, so longer bonds may be left out.", "Every value leaves out spin–orbit coupling, which in r²SCAN+rVV10 narrows the host's gap by 0.14 eV (26%).", "The host was relaxed with its symmetry kept. On a coarser k-mesh that both codes took, VASP's gap with the supercell's PAW files differs from our DFT code's in HSE06 by −0.042 eV (−5.5%), and in DD-RSH-CAM by −0.019 eV (−3.1%). The conduction-band bottom is set by our DFT code's gap, so depths below it from VASP's cells would change by as much against VASP's own.", "DD-RSH-CAM's share of exact exchange comes from the electronic permittivity in r²SCAN, and wasn't made self-consistent. Fitted to the screening in the random-phase approximation on r²SCAN's bands, its inverse range is 1.20 Å⁻¹.", "The search can miss a lower structure. In the quickest 59 settled defects of a random sample, twelve further random starting structures at each charge that they held lowered the least energy at some Fermi level by over 0.1 eV in 8, in r²SCAN's first supercell, and by up to 1.3 eV (26% of that gap). This record's search had no such random structures.", "These energies are the first supercell's alone, at one k-point. ", "To scale any error here, 0.1 eV is 13% of this crystal's gap in HSE06. The tests and other runs of ours that the methods' notes cite mostly used earlier builds of the programs."], "on r²SCAN+rVV10": ["The band edges are HSE06's, by our DFT code, 0.8 eV apart, with the top placed by VASP. Aligned by the mean electrostatic potential, HSE06's valence-band top lies 0.15 eV below r²SCAN+rVV10's, and its conduction-band bottom 0.09 eV above r²SCAN+rVV10's, whose gap is 0.52 eV with the supercell's settings. Unless it is said below, a deep level stays put while those edges move, so its depth changes by that edge's shift.", "The defect's levels aren't settled, since at a charge of 0, −1 and −3 a rearrangement reached the far half of the cell. Started from the same rearrangement, the perfect supercell gains nothing that matters in PBEsol, so the rearrangement is the defect's own, and reaches too far for this cell.", "The study goes on without counting those runs of the defect, so none of the numbers below is settled. That leaves no calculated state at a charge of 0, −1 and −3, though one there may be stable. It may lie far lower, so any formation energy below may be far too high, and any charge beyond those that were calculated is a guess. As the Fermi level rises through the gap, the defect's charge goes from +3 to +2, then +1, then −2. (+3/+2) lies 0.35 eV above the valence-band top and 0.41 eV below the conduction-band bottom. (+2/+1) lies 0.40 eV above the valence-band top and 0.36 eV below the conduction-band bottom. (+1/−2) isn't settled: at a charge of 0, a state that holds its electron may be missing. The charge of +1 may not be stable at all, since the state at a charge of −1 may lie lower. The charge of −2 may not be stable at all, since the state at a charge of 0 may lie lower.", "Formation energy, not settled: 1.45 eV with the Fermi level in mid-gap (0.34 eV at the valence-band top and 1.57 eV at the conduction-band bottom), under the conditions of growth that favour the defect most, with a chemical potential, counted from the element at 0 K, of −0.24 eV for B, in equilibrium with elemental Te and solid B₆As from the Materials Project.", "At a charge of +1 the defect can capture a hole from the valence-band top, which frees 0.40 eV. Its luminescence isn't settled, since with the atoms held the charge of +2 didn't stay on the defect, so these numbers are only for information. The atoms then rearrange, by 24.4 amu^½ Å in mass-weighted distance, and give 0.45 eV to phonons, which is more than that, so it gives off no light. An atom moves by 1.5 Å or more, even to the nearest copy of the final structure. By the forces that set off that motion, the phonons' mean energy is 5 meV, and so the Huang–Rhys factor is 94. The two states' parabolas cross 0.00 eV up, which is the classical barrier to capture without light. Any error in HSE06's gap passes into these energies.", "At a charge of +3, +1, −1 and −3 at least one starting structure didn't settle, or moved atoms too far out for this cell, and is left out.", "These further numbers aren't settled. States at a charge of 0, −1 and −3 aren't counted, since a rearrangement reached the far half of the cell. If they are counted, then by r²SCAN+rVV10's own states, at +3, +2, +1, 0, −1, −2 and −3, (+1/−3) lies 0.17 eV below the conduction-band bottom, the metastable (−1/−2) lies 0.09 eV below the conduction-band bottom, (+1/0) lies 0.38 eV inside the conduction band, the uncounted state at a charge of 0 misses being stable by 0.56 eV and the uncounted state at a charge of −1 misses being stable by 0.15 eV. In PBEsol the perfect supercell rearranges too, and falls by 0.13 eV, so a rearranged cell's energy may include a gain that isn't the defect's.", "The chemical potentials rest on energies at 0 K in r²SCAN+rVV10, by our DFT code, of the elements, the host and any competing phases, each relaxed within its symmetry and searched for lower magnetic states in small cells. Those phases were picked from lists of known and predicted crystals by earlier calculations and learned potentials' estimates, so one may have been missed. Unmeasured cells that seem to be only the host with a little of the guest weren't counted."], "on HSE06": ["The defect's levels aren't settled, since at a charge of 0, −1 and −3 a rearrangement reached the far half of the cell. Started from the same rearrangement, the perfect supercell gains nothing that matters in PBEsol, so the rearrangement is the defect's own, and reaches too far for this cell. The study goes on without counting those runs of the defect, so none of the numbers below is settled. That leaves no calculated state at a charge of 0, −1 and −3, though one there may be stable. It may lie far lower, so any formation energy below may be far too high, and any charge beyond those that were calculated is a guess.", "Our DFT code then relaxed the perfect cell and seven of the defect's structures in HSE06, on the same lattice but without dispersion forces. The perfect cell's atoms moved by up to 0.03 Å, which gained 0.08 eV, and the defect's structures were given the same moves beforehand. The valence-band top and the gap of 0.73 eV are HSE06's by our DFT code for the crystal's own cell, whose atoms were relaxed likewise, but on a k-mesh and with its symmetry kept. That narrowed the gap by 0.03 eV.", "At each structure's end our DFT code searched for a lower electronic state, with the net spin free. The atoms were held in that search, so it can miss a state that is lower only once they have moved. For the states that count it found none more than 0.03 eV lower.", "As the Fermi level rises through the gap, the defect's charge goes from +3 to +1, then −2. (+3/+1) lies 0.37 eV above the valence-band top and 0.36 eV below the conduction-band bottom. It takes more than one electron at once, but there the charge +2 lies 0.04 eV higher, so near that a negative U isn't shown. (+1/−2) isn't settled: at a charge of 0, a state that holds its electron may be missing. The charge of +1 may not be stable at all, since the state at a charge of −1 may lie lower. The charge of −2 may not be stable at all, since the state at a charge of 0 may lie lower.", "Counting from the valence-band top, the study from r²SCAN+rVV10's energies, in HSE06's gap of 0.76 eV on r²SCAN's structure, has (+3/+2) at 0.35 eV; (+2/+1) at 0.40 eV; (+1/−2) unsettled at 0.67 eV.", "The defect's own relaxation in HSE06 gained 0.03 eV at +3, 0.02 eV at +2, 0.04 eV at +1 and 0.05 eV at −2.", "At a charge of +2 the defect can capture an electron from the conduction-band bottom, which frees 0.40 eV. Its luminescence isn't settled, since its levels aren't, so these numbers are only for information. The atoms then rearrange, by 24.7 amu^½ Å in mass-weighted distance, and give 0.08 eV to phonons, so the emission peaks at 0.32 eV. Of that relaxation, 0.04 eV is the correction for the cell's size, mostly for the ions' polarisation beyond it. The motion and its forces are only those within the cell. An atom moves by 1.5 Å or more, even to the nearest copy of the final structure. They relax too little within the cell for the phonons' energy to be told from noise, but by a classical estimate the band is 0.15 eV wide at half its height at 300 K. As it came, that energy is 27 meV, for a Huang–Rhys factor of 3.0, which is only for information. The two states' parabolas cross 0.31 eV up, which is the classical barrier to capture without light. Any error in HSE06's gap passes into these energies. This capture is at the level (+2/+1), 0.33 eV above the valence-band top and 0.40 eV below the conduction-band bottom. That isn't among the levels above, since the state at a charge of +2 misses being stable by 0.04 eV where it comes nearest. In that state, with one unpaired electron and 46% of the atoms' spin on one Te and one As, it has 1 As at 2.06 Å and 3 Te at 2.25 to 2.28 Å, and one As atom has moved 1.2 Å away from it.", "At a charge of +3, +1, −1 and −3 at least one starting structure didn't settle, or moved atoms too far out for this cell, and is left out.", "These further numbers aren't settled. States at a charge of 0, −1 and −3 aren't counted, since a rearrangement reached the far half of the cell before the hybrid's own relaxation. If they are counted, then by HSE06's own states, at +3, +2, +1, 0, −1, −2 and −3, (+1/−3) lies 0.11 eV below the conduction-band bottom, (−1/−2) lies 0.08 eV inside the conduction band, (+1/0) lies 0.70 eV inside the conduction band, the uncounted state at a charge of 0 misses being stable by 0.81 eV and the uncounted state at a charge of −1 misses being stable by 0.12 eV. In PBEsol the perfect supercell rearranges too, and falls by 0.13 eV, so a rearranged cell's energy may include a gain that isn't the defect's."], "on DD-RSH-CAM": ["The defect's levels aren't settled, since at a charge of 0, −1 and −3 a rearrangement reached the far half of the cell. Started from the same rearrangement, the perfect supercell gains nothing that matters in PBEsol, so the rearrangement is the defect's own, and reaches too far for this cell. The study goes on without counting those runs of the defect, so none of the numbers below is settled. That leaves no calculated state at a charge of 0, −1 and −3, though one there may be stable. It may lie far lower, so any formation energy below may be far too high, and any charge beyond those that were calculated is a guess.", "Our DFT code then relaxed the perfect cell and seven of the defect's structures in DD-RSH-CAM, on the same lattice but without dispersion forces. The perfect cell's atoms moved by up to 0.02 Å, which gained 0.02 eV, and the defect's structures were given the same moves beforehand. The valence-band top and the gap of 0.60 eV are DD-RSH-CAM's by our DFT code for the crystal's own cell, whose atoms were relaxed likewise, but on a k-mesh and with its symmetry kept. That hardly changed the gap. DD-RSH-CAM's share of exact exchange falls from 100% at short range to 3% at long range, which is the inverse of the crystal's electronic permittivity, and is half way between at 0.4 Å.", "At each structure's end our DFT code searched for a lower electronic state, with the net spin free. The atoms were held in that search, so it can miss a state that is lower only once they have moved. For the states that count it found none more than 0.03 eV lower.", "As the Fermi level rises through the gap, the defect's charge goes from +3 to +1, then 0. (+3/+1) lies 0.25 eV above the valence-band top and 0.35 eV below the conduction-band bottom. It takes more than one electron at once, but there the charge +2 lies 0.07 eV higher, so near that a negative U isn't shown. (+1/0) isn't settled: at a charge of 0, a state that holds its electron may be missing. It isn't known whether the defect can turn negative.", "Counting from the valence-band top, the study from r²SCAN+rVV10's energies, in HSE06's gap of 0.8 eV, has (+3/+2) at 0.35 eV; (+2/+1) at 0.40 eV; (+1/−2) unsettled at 0.67 eV. That puts (+3/+2) 0.41 eV and (+2/+1) 0.36 eV below HSE06's conduction-band bottom.", "The defect's own relaxation in DD-RSH-CAM gained 0.03 eV at +3, 0.01 eV at +2, 0.06 eV at +1 and 0.03 eV at −2.", "At a charge of +2 the defect can capture a hole from the valence-band top, which frees 0.32 eV. Its luminescence isn't settled, since its levels aren't, so these numbers are only for information. The atoms then move, by 7.0 amu^½ Å in mass-weighted distance, and give 0.37 eV to phonons, which is more than that, so it gives off no light. Of that relaxation, 0.02 eV is the correction for the cell's size, mostly for the ions' polarisation beyond it. The motion and its forces are only those within the cell. By the forces that set off that motion, the phonons' mean energy is 10 meV, and so the Huang–Rhys factor is 37. The two states' parabolas cross 0.00 eV up, which is the classical barrier to capture without light. Any error in DD-RSH-CAM's gap passes into these energies. This capture is at the level (+3/+2), 0.32 eV above the valence-band top and 0.29 eV below the conduction-band bottom. That isn't among the levels above, since the state at a charge of +2 misses being stable by 0.07 eV where it comes nearest.", "At a charge of +3, +1, −1 and −3 at least one starting structure didn't settle, or moved atoms too far out for this cell, and is left out. That near the valence-band top, and at so high a charge, (+3/+1) may not lie in the gap at all, given the error of the correction for the cell's size.", "These further numbers aren't settled. States at a charge of 0, −1 and −3 aren't counted, since a rearrangement reached the far half of the cell before the hybrid's own relaxation. If they are counted, then by DD-RSH-CAM's own states, at +3, +2, +1, 0, −1, −2 and −3, (+1/−3) lies 0.09 eV below the conduction-band bottom, (+1/0) lies 0.54 eV inside the conduction band, the uncounted state at a charge of 0 misses being stable by 0.63 eV and the uncounted state at a charge of −1 misses being stable by 0.17 eV. In PBEsol the perfect supercell rearranges too, and falls by 0.13 eV, so a rearranged cell's energy may include a gain that isn't the defect's."]}, "run_times": ["HSE06 single point, with a search for lower states, in our DFT code, 2 runs (50 to 51 atoms): 109 to 271 s each on 8 vCPUs (AMD EPYC).", "HSE06 relaxation, with a search for lower states, in our DFT code, 9 runs (50 to 51 atoms): 207 to 1,838 s each on 8 vCPUs (AMD EPYC, Intel Xeon).", "HSE06 band edges of the host in our DFT code (10 atoms): 23 s on 16 vCPUs (AMD EPYC).", "HSE06 relaxation of the host's own cell in our DFT code (10 atoms): 131 s on 8 vCPUs (Intel Xeon).", "HSE06 band edges of the host in our DFT code (10 atoms): 117 s on 8 vCPUs (Intel Xeon).", "DD-RSH-CAM single point, with a search for lower states, in our DFT code, 2 runs (50 to 51 atoms): 159 to 339 s each on 8 vCPUs (AMD EPYC, Intel Xeon).", "DD-RSH-CAM relaxation, with a search for lower states, in our DFT code, 9 runs (50 to 51 atoms): 301 to 1,592 s each on 8 vCPUs (AMD EPYC, Intel Xeon).", "DD-RSH-CAM band edges of the host in our DFT code (10 atoms): 25 s on 16 vCPUs (AMD EPYC).", "DD-RSH-CAM relaxation of the host's own cell in our DFT code (10 atoms): 118 s on 8 vCPUs (Intel Xeon).", "DD-RSH-CAM band edges of the host in our DFT code (10 atoms): 53 s on 8 vCPUs (AMD EPYC)."]}